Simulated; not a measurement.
{"formula": "La2Pt4InAl3", "space_group": "P-4m2", "property": "plasma frequency and Fermi velocity", "method": {"name": "r²SCAN", "program": "The DFT code and BoltzTraP2 26.3.1", "known_error": "In our tests on 28 metals, its plasma frequencies missed the measured ones by 13% in the median and were mostly too high, most of all in the magnets Fe and FeSn, at 1.7 and 2.6 times the measured."}, "notes": ["BoltzTraP2 interpolated the bands from 252 irreducible k-points. The sums over the Fermi surface are at 300 K, without spin–orbit coupling. The plasma frequency is Drude's, unscreened. All electrons are taken to have one mean free path λ, which isn't calculated. Correlations that make electrons heavier are left out."], "structure": {"cell": {"a": 4.42, "c": 10.39}, "sites": [["La", "2g", 0, 0.5, 0.2444], ["Pt", "1a", 0, 0, 0], ["Pt", "1b", 0.5, 0.5, 0], ["Pt", "2g", 0, 0.5, 0.6455], ["In", "1c", 0.5, 0.5, 0.5], ["Al", "1d", 0, 0, 0.5], ["Al", "2g", 0, 0.5, 0.8823]], "relaxed_in": "r²SCAN", "starting_structure": "a calculated one from the Alexandria database"}, "values": {"plasma_frequency_eV": 4.4, "rms_fermi_velocity_1e5_m_per_s": 4.74, "resistivity_times_mean_free_path_1e-16_ohm_m2": 12.9, "lowest_plasma_frequency_eV": 2.52, "highest_plasma_frequency_eV": 5.09, "resistivity_times_mean_free_path_along_best_axis_1e-16_ohm_m2": 9.69, "resistivity_times_mean_free_path_along_worst_axis_1e-16_ohm_m2": 38.9}, "ground_state": {"method": "r²SCAN", "program": "dft", "energy_above_hull_meV_per_atom": 36, "magnetic_order": "none"}, "notes_on_the_results": {"notes": ["The plasma frequency is 5.09 eV in the ab plane and 2.52 along c, with a root mean square of 4.40. On their own k-mesh, these sums have 0.67 states per eV and atom at the Fermi level.", "The resistivity times λ is 9.69 × 10⁻¹⁶ Ω m² in the ab plane and 38.9 along c, with a harmonic mean of 12.9."]}, "run_times": {"this_property": ["r²SCAN single point with band energies (10 atoms, 256 k-points, bands at 50 k-points): 28 s on 4 vCPUs (AMD EPYC).", "r²SCAN single point with band energies, 4 runs (10 atoms, 256 k-points): from 13 s (bands at 115 k-points) to 27 s (bands at 320 k-points) on 16 vCPUs (AMD EPYC), summing to 81 s.", "BoltzTraP2, band interpolation and Boltzmann transport, 3 runs (10 atoms): from 5 s (8 bands, 50 irreducible k-points) to 8 s (9 bands, 252 irreducible k-points) on 4 vCPUs (Intel Xeon), summing to 21 s.", "Together these used 25 vCPU-minutes."]}}